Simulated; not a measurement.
{"material": "amorphous Si₂₉Te₇₁ oxide", "family": "optical oxide films and glasses", "design": {"base": "Te", "second": "Si", "second_percent": 29, "third": null, "third_percent": 0, "fourth": null, "fourth_percent": 0}, "nominal_atomic_percent": {"O": 66.67, "Si": 9.67, "Te": 23.67}, "method": "One cell of this glass, which learned potentials quenched from the melt and DFT then relaxed. One cell's values scatter about the glass's. Springs kept the hot anions from pairing. So fast a quench leaves more disorder than a real glass has, and the composition may really crystallise or unmix. VASP then calculated the cells in r²SCAN+rVV10 at one k-point, without spin. A cell counts as relaxed if no force is over 0.15 eV/Å. A learned potential proposes how the ions follow a strain or a field, and directions in which it slides are pinned. That can leave one cell's modulus a fifth too high. The moduli are Voigt's averages, an upper bound. Neighbours are counted within 1.32 times the cation's usual distance to its three nearest anions, and their means are over the cations. The mean bond length averages each kind of bond's median. The formation energy is from the elements' crystals and molecules, whose runs had their own cutoff and k-meshes, with no correction. The electrons' responses are plain r²SCAN's. The spectrum is of independent electrons on a finer mesh, with the empty bands raised by HSE06's shift. Tauc's line is fitted where α is 30,000 to 200,000 per cm, and no gap is given where it ends well below the cells' lowest transitions. The index is at 633 nm, from ε∞ in a finite field, with that spectrum's dispersion.", "check_against_measurements": {"summary": "Against measurements on dense films and bulk glasses of oxides and oxynitrides, this method's mean error, and its root-mean-square error in a change, were: density 1% low and 5% (45 cases); Young's modulus 18% low and 21% (29 cases); index 1% high and 3% (34 cases); dielectric constant κ 3% low and 37% (76 cases); Tauc gap 13% low and 23% (31 cases, and 1 with no value). Over amorphous materials of all sorts, they were 1% high and 2% for 50 bond lengths, and 1% high and 13% for 53 coordination numbers. No formation energy or thermal conductivity was compared.", "properties": {"density": {"bar": "met", "least_change_taken_as_resolved": "12%"}, "Young's modulus": {"bar": "missed, with an error in a change of 21% (23% among films), against a bar of 11% and 64% for predicting no change", "least_change_taken_as_resolved": "26%"}, "refractive index": {"bar": "missed, with an error in a change of 4.1% among films, against a bar of 3.5% and 19% for predicting no change", "least_change_taken_as_resolved": "7%"}, "dielectric constant κ": {"bar": "missed, with an error in a change of 37% (45% among films), against a bar of 15% and 90% for predicting no change", "least_change_taken_as_resolved": "57%"}, "Tauc gap": {"bar": "missed, with an error in a change of 23%, against a bar of 9% and 39% for predicting no change", "least_change_taken_as_resolved": "26%"}, "mean bond length": {"bar": "missed, with an error in a change of 2.7% among films, against a bar of 2% and 22% for predicting no change", "least_change_taken_as_resolved": "4%"}, "mean coordination number": {"bar": "missed, with an error in a change of 13% (15% among films), against a bar of 10% and 69% for predicting no change", "least_change_taken_as_resolved": "17%"}}}, "atoms_in_the_cell": {"O": 68, "Si": 10, "Te": 24}, "density_g_per_cm3": 4.754, "youngs_modulus_gpa": 52.934, "mean_coordination": 4.088, "mean_bond_length_angstrom": 1.866, "formation_energy_ev_per_atom": -1.631, "static_dielectric_constant": 15.539, "refractive_index": 1.99, "tauc_gap_ev": 3.923, "bulk_modulus_gpa": 37.336, "shear_modulus_gpa": 20.944, "electronic_dielectric_constant": 3.772, "hse06_gap_between_levels_at_gamma_ev": 3.922, "failures": [], "structure_from_the_learned_potential": {"cubic_cell_side_angstrom": 11.421, "positions_angstrom": {"O": [[7.091, 5.352, 1.97], [6.865, 0.257, 2.865], [3.904, 6.551, 0.338], [9.429, 4.539, 0.532], [5.05, 3.52, 8.451], [11.405, 9.278, 1.854], [7.111, 10.124, 9.0], [4.41, 6.873, 8.908], [8.214, 3.383, 9.033], [2.014, 2.341, 2.171], [8.544, 6.55, 9.619], [2.619, 4.329, 7.219], [3.152, 0.21, 0.898], [5.554, 7.934, 1.993], [2.63, 8.754, 2.432], [8.717, 10.26, 6.369], [8.981, 1.534, 4.878], [2.474, 1.509, 6.779], [0.393, 5.551, 0.235], [6.301, 4.633, 4.663], [0.504, 1.523, 4.927], [0.801, 1.139, 8.883], [0.823, 1.059, 0.075], [3.58, 5.063, 4.824], [4.411, 9.566, 8.902], [4.506, 3.621, 2.616], [10.005, 1.508, 10.275], [8.502, 3.229, 2.827], [3.404, 1.414, 9.247], [8.787, 5.076, 7.379], [10.234, 7.969, 4.868], [0.536, 3.346, 10.289], [2.18, 10.745, 5.164], [10.399, 3.924, 4.768], [9.788, 0.033, 2.212], [10.041, 10.533, 8.759], [11.405, 9.604, 6.7], [6.856, 4.889, 10.814], [1.921, 8.359, 8.912], [5.564, 10.395, 0.901], [9.248, 10.257, 11.155], [6.51, 0.566, 5.617], [6.037, 8.252, 10.769], [9.642, 7.017, 1.767], [6.43, 9.393, 4.919], [5.299, 7.105, 4.896], [5.901, 1.781, 10.586], [4.129, 11.206, 3.441], [8.737, 1.071, 7.84], [7.168, 3.08, 6.557], [7.592, 7.292, 3.54], [0.015, 3.399, 7.422], [9.934, 7.402, 7.482], [2.3, 10.698, 8.106], [10.927, 5.486, 9.159], [10.975, 10.292, 4.252], [1.408, 8.351, 4.756], [8.152, 9.326, 2.14], [10.691, 7.936, 9.947], [0.996, 0.134, 2.496], [7.694, 7.357, 6.115], [2.048, 5.567, 9.713], [1.507, 8.229, 0.117], [0.18, 5.928, 6.16], [3.226, 3.672, 0.061], [4.695, 2.727, 5.787], [0.821, 6.802, 2.354], [3.375, 8.75, 6.581]], "Si": [[3.029, 9.264, 8.051], [0.628, 4.935, 10.164], [11.4, 9.012, 5.194], [10.028, 6.797, 8.966], [1.797, 0.932, 1.332], [1.245, 8.24, 1.768], [11.113, 10.618, 2.687], [0.155, 1.798, 10.22], [2.26, 0.875, 8.245], [6.769, 7.794, 4.878]], "Te": [[9.057, 3.064, 7.246], [10.071, 2.444, 3.634], [4.378, 4.513, 6.648], [10.24, 11.209, 6.936], [8.636, 0.123, 9.695], [7.718, 3.865, 0.971], [3.144, 9.161, 4.594], [6.072, 8.572, 8.862], [0.842, 4.182, 5.976], [5.02, 5.552, 3.633], [3.93, 5.505, 10.131], [10.779, 5.539, 1.825], [8.135, 10.967, 1.24], [2.32, 1.217, 4.877], [7.346, 5.137, 8.981], [6.441, 2.497, 4.899], [9.523, 6.444, 5.849], [0.656, 9.164, 10.105], [4.503, 8.562, 0.58], [7.621, 7.386, 1.627], [2.852, 4.045, 1.797], [7.71, 10.84, 4.661], [4.918, 0.481, 1.903], [5.313, 1.663, 8.88]]}}, "structure_relaxed_by_dft": {"cubic_cell_side_angstrom": 11.567, "positions_angstrom": {"O": [[6.978, 5.561, 1.881], [7.33, 0.921, 2.179], [3.927, 7.134, 0.012], [9.451, 4.38, 0.851], [4.577, 3.264, 8.965], [0.208, 9.681, 1.549], [6.22, 10.735, 8.872], [4.374, 5.897, 9.237], [8.665, 3.312, 9.035], [2.318, 2.587, 1.531], [8.866, 6.3, 9.73], [2.242, 4.488, 7.814], [3.244, 0.122, 1.483], [5.435, 8.196, 2.036], [2.683, 8.681, 2.127], [8.993, 10.558, 6.208], [9.248, 1.324, 4.803], [2.458, 1.499, 6.813], [11.465, 5.7, 0.177], [6.125, 4.74, 5.09], [2.585, 1.898, 4.137], [1.061, 1.272, 8.981], [1.209, 0.911, 11.504], [3.317, 5.447, 4.631], [3.89, 9.133, 9.018], [4.52, 3.662, 3.015], [10.406, 1.388, 10.402], [8.472, 3.634, 3.289], [3.675, 0.766, 9.204], [8.992, 5.099, 7.428], [10.21, 7.978, 4.835], [0.5, 3.341, 10.614], [2.457, 10.677, 4.584], [10.921, 3.558, 4.672], [9.789, 11.531, 1.92], [10.545, 10.686, 8.454], [11.552, 9.737, 6.371], [7.119, 4.609, 10.917], [1.402, 8.381, 8.719], [5.727, 10.774, 1.16], [9.975, 10.292, 10.878], [6.697, 0.631, 5.91], [5.961, 8.736, 10.861], [9.488, 7.145, 1.676], [6.665, 9.511, 5.269], [5.399, 7.242, 5.161], [5.949, 1.527, 10.702], [5.042, 0.516, 3.606], [9.409, 1.166, 7.808], [7.076, 3.134, 6.915], [7.53, 7.443, 3.599], [11.295, 3.269, 7.523], [10.156, 7.354, 7.504], [2.124, 10.723, 7.907], [11.381, 5.55, 9.195], [10.99, 10.322, 3.942], [1.201, 8.299, 4.511], [8.045, 9.546, 2.232], [10.654, 7.996, 9.961], [0.719, 0.529, 2.436], [7.884, 7.324, 6.181], [2.134, 5.351, 10.466], [1.346, 8.23, 11.431], [0.19, 5.76, 6.187], [2.833, 5.211, 1.568], [4.66, 2.565, 5.847], [0.528, 7.122, 2.218], [3.069, 8.63, 6.541]], "Si": [[2.606, 9.183, 7.98], [0.57, 4.94, 10.488], [11.383, 9.062, 4.917], [10.29, 6.733, 9.001], [1.892, 1.022, 1.412], [1.207, 8.389, 1.495], [11.192, 10.89, 2.434], [0.423, 1.76, 10.377], [2.372, 0.721, 8.222], [6.883, 7.909, 5.052]], "Te": [[9.257, 3.087, 7.148], [9.959, 2.489, 3.487], [4.132, 4.724, 7.807], [10.631, 11.446, 6.662], [9.306, 0.018, 9.675], [7.667, 3.962, 1.177], [2.982, 8.903, 4.59], [5.79, 8.959, 8.996], [0.925, 4.067, 6.274], [5.009, 5.721, 3.896], [3.758, 5.296, 11.397], [10.735, 5.772, 1.896], [8.025, 11.082, 1.135], [3.651, 0.871, 5.251], [7.645, 4.973, 9.113], [6.422, 2.773, 5.184], [9.642, 6.428, 5.902], [0.394, 9.303, 10.139], [4.369, 8.923, 0.689], [7.51, 7.614, 1.709], [2.642, 3.822, 3.02], [7.721, 11.113, 4.829], [5.093, 0.899, 1.765], [5.472, 1.434, 8.963]]}}, "run_times": ["melt and quench on the learned potential PET-MAD-S 1.6 (with VASP's single points, to correct its pressure), 6 runs (99 to 102 atoms): 5,722 to 9,809 s each on 4 vCPUs (AMD EPYC).", "r²SCAN+rVV10 relaxation in VASP, 6 runs (99 to 102 atoms): 476 to 3,036 s each on 16 vCPUs (AMD EPYC, Intel Xeon).", "r²SCAN response to a field in VASP, 4 runs (99 to 102 atoms): 1,320 to 1,912 s each on 16 vCPUs (AMD EPYC, Intel Xeon).", "r²SCAN+rVV10 force constants in VASP, 4 runs (99 to 102 atoms): 590 to 1,012 s each on 16 vCPUs (AMD EPYC).", "r²SCAN+rVV10 elastic constants in VASP, 6 runs (99 to 102 atoms): 828 to 1,438 s each on 16 vCPUs (AMD EPYC, Intel Xeon).", "HSE06 levels in VASP, 4 runs (99 to 102 atoms): 175 to 309 s each on 16 vCPUs (AMD EPYC).", "r²SCAN optical spectrum in VASP, 4 runs (99 to 102 atoms): 562 to 700 s each on 16 vCPUs (AMD EPYC, Intel Xeon)."]}